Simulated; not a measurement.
{"formula": "Cu2ZnSnS4", "space_group": "I-4", "property": "surface energy and band edges", "of": {"face": "(1 0 1)", "terminations": ["S, with Zn at 0.69 Å beneath it as cut", "Cu, with S at 0.55 Å and Cu at 1.21 Å beneath it as cut"]}, "method": {"name": "r²SCAN on a slab", "program": "dft"}, "notes": ["The cut breaks 9.2 Cu–S (2.30 Å) and 3.1 Zn–S (2.34 Å) bonds per nm², for the two new faces together.", "The slab's two sides differ, so its energy and stress are their means, and any pair of numbers is in the order of the terminations.", "The slab is bare and stoichiometric. A learned potential (PET-OMat) chose its cut.", "The values leave out spin–orbit coupling.", "The remaining notes are on the crystal's structure and ground state.", "r²SCAN puts Cu's and Ag's filled d levels too high, so such a compound's gap is typically 0.6 to 1.1 eV too narrow, and can close."], "caution": "Some of these results are doubtful; see the notes after them.", "structure": {"cell": {"a": 5.414, "c": 10.821}, "sites": [["Cu", "2a", 0, 0, 0], ["Cu", "2c", 0, 0.5, 0.25], ["Zn", "2b", 0, 0, 0.5], ["Sn", "2d", 0, 0.5, 0.75], ["S", "8g", 0.2423, 0.2642, 0.3791]], "relaxed_in": "r²SCAN", "starting_structure": "a measured one from the Crystallography Open Database", "slab": {"atoms": 40, "thickness_A": 24.2, "surface_cell": {"a": 5.41, "b": 6.63, "gamma": 114.1}}}, "values": {"mean_surface_energy_J_per_m2": null, "ionisation_energy_eV": null, "electron_affinity_eV": null}, "ground_state": {"method": "r²SCAN", "program": "dft", "energy_above_hull_meV_per_atom": 2, "magnetic_order": "none"}, "notes_on_the_results": {"notes": ["As cut, the slab seems to have an electric field inside, from a polar cut or from charge that passes between its sides, and it wasn't relaxed. Another termination of this face needn't have one. Such a field tilts a slab's levels, and makes its energy depend on its thickness. So its figures are unreliable, and none is given as a value."], "on_the_method": {"known_error": "None applies, since it gives no value."}}, "run_times": {"this_property": ["The learned potential PET-OMat, first guess at the structure, which DFT may not use (8 atoms): 7 s on 4 vCPUs (Intel Xeon).", "The learned potential PET-OMat, screening and relaxations of candidate slabs, 5 runs (at most 128 atoms): from 54 s (1 face) to 5.8 min (14 faces) on 16 vCPUs (AMD EPYC), summing to 13 min.", "r²SCAN single point, 26 runs: from 14 s (16 atoms, 105 k-points) to 52 min (144 atoms, 9 k-points, cell with vacuum) on 16 vCPUs, summing to 2.8 h.", "r²SCAN single point, 5 runs (8 atoms): from 12 s (225 k-points) to 29 s (255 k-points) on 4 vCPUs (AMD EPYC), summing to 97 s.", "r²SCAN single point, 2 runs (cell with vacuum): 12 min (80 atoms, 54 k-points) and 99 min (144 atoms, 25 k-points) on 32 vCPUs (AMD EPYC).", "r²SCAN relaxation in a fixed cell, 3 runs (cell with vacuum): from 1.8 min (24 atoms, 16 k-points, 4 steps) to 6.7 min (40 atoms, 36 k-points, 3 steps) on 16 vCPUs, summing to 11 min.", "HSE06 single point with band energies (8 atoms, 5×5×5 k-mesh, bands at 1 k-point): 51 s on 16 vCPUs (Intel Xeon).", "r²SCAN single point with band energies, 2 runs (8 atoms, bands at 1 k-point): 5 s (5×5×5 k-mesh) and 5 s (128 k-points) on 4 vCPUs (AMD EPYC).", "HSE06 single point (24 atoms, 16 k-points, cell with vacuum): 22 min on 16 vCPUs (Intel Xeon).", "Together these used 117 vCPU-hours.", "These runs were for 8 cuts of its faces together."]}}